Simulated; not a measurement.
{"formula": "Tl2DyHoSe4", "space_group": "P2/m", "property": "refractive index and optical absorption", "method": {"name": "r²SCAN+rVV10 by independent particles, moved to HSE06's gap, without excitons, local fields, phonons or spin–orbit coupling", "program": "our DFT code", "known_error": "We have no test with 4f electrons held in the core, and in our tests on 54 other crystals with direct gaps over 1.2 eV, it missed the refractive index measured below the gap by 3% on average."}, "notes": ["If p, d or f levels of Tl form a band edge, spin–orbit coupling mixes them, which can brighten a weak or forbidden transition, though not one that parity forbids. The 4f electrons of Dy and Ho are held in the core, so every transition from or to them is missing, and the real crystal can absorb light below these onsets.", "The onsets share the error of HSE06's gap. In our tests on six semiconductors with 4f electrons in the core, HSE06's gap was narrower than the measured one, mostly an edge of absorption, by 0.35 eV on average and by up to 0.6.", "Coordinates of k are in the reciprocal axes of the conventional cell.", "The remaining notes are on the crystal's structure and ground state.", "Dy and Ho are calculated as trivalent, with their 4f electrons held in the core, so those moments and levels are left out. Their PAW files are pslibrary's, regenerated with an added f projector that was set by agreement with VASP.", "The gap in r²SCAN+rVV10 is typically 20 to 30% too narrow, by our tests.", "With spin–orbit coupling a gap in r²SCAN+rVV10 is usually too narrow, so it needn't be nearer the real one than the gap without.", "The ground state's values with spin–orbit coupling are our DFT code's without it, plus the changes that VASP finds in r²SCAN, since our DFT code can't add it with our PAW files that hold 4f electrons in the core."], "caution": "Some of these results are doubtful; see the notes after them.", "values": {"refractive_index_at_long_wavelengths": 2.73, "electronic_permittivity": 7.45, "refractive_index_at_589_nm": 2.97, "refractive_index_at_589_nm_by_polarisation": {"along b": 2.93, "along a": 2.93, "perpendicular to the ab plane": 3.06}, "birefringence_at_long_wavelengths": 0.099, "birefringence_at_589_nm": 0.127, "abbe_number": null, "onset_of_direct_absorption_at_1_per_μm_eV": 2.93, "onset_above_band_gap_eV": 1.24, "onset_of_direct_absorption_at_10_per_μm_eV": 3.45, "direct_absorption_at_589_nm_per_μm": 0, "efficiency_of_an_ideal_solar_cell_0.5_μm_thick_by_direct_absorption_percent": 3.2}, "structure": {"cell": {"a": 7.132, "b": 4.118, "c": 8.055, "beta": 107.16}, "sites": [["Tl", "1a", 0, 0, 0], ["Tl", "1e", 0.5, 0.5, 0], ["Dy", "1f", 0, 0.5, 0.5], ["Ho", "1g", 0.5, 0, 0.5], ["Se", "2m", 0.2362, 0, 0.7055], ["Se", "2n", 0.266, 0.5, 0.295]], "relaxed_in": "r²SCAN+rVV10", "starting_structure": "a calculated one from the Alexandria database"}, "ground_state": {"method": "r²SCAN+rVV10", "program": "our DFT code", "energy_above_hull_meV_per_atom": 0, "magnetic_order_without_4f_moments": "none"}, "notes_on_the_results": {"notes": ["Every transition is moved up by 0.32 eV, which makes the least direct gap 1.82 eV, as in HSE06. The band gap in HSE06 is 1.68 eV, and without phonons nothing is absorbed between the two.", "The transition across r²SCAN+rVV10's least direct gap, at the zone-boundary point k = (0, 0, 0.5), is forbidden or nearly so: its Kane energy 2|p|²/m is under 0.01 eV. The first transition at that point whose mean Kane energy is 1 eV or more lies 0.84 eV higher.", "Direct absorption that is under 1 per μm, but can still matter in a thick piece, begins at the least direct gap of 1.82 eV.", "The polarisations' onsets lie close together: their spread, from where one reaches 1 per μm to where all do, is 0.07 eV.", "Up to 9 eV, the mean ε₂, smoothed by 0.1 eV, has peaks of 15 at 4.0 eV and 16 at 4.6 eV.", "The mean index rises by 0.2266 from 656 to 486 nm, for an Abbe number of 8.7, which doesn't count, since the crystal absorbs at or near those wavelengths.", "Sunlight (AM1.5G) offers 22.9 mA/cm² above the band gap of 1.68 eV, of which a film 500 nm thick on a mirror, with no reflection at its front, absorbs 2.6 by direct transitions. With only the radiative loss of a perfect absorber with that gap, a film's efficiency would be 3.2%.", "Spin–orbit coupling, which is left out, narrows the least direct gap by an estimated 0.06 eV, and may move the onsets by as much.", "The remaining notes are on the crystal's structure and ground state.", "The ground state's band edges weren't searched for again with spin–orbit coupling, so its gap with that may be too wide."]}, "run_times": {"this_property": ["Our DFT code, HSE06 single point with band energies (8 atoms, 72 k-points, bands at 4 k-points): 3.6 min on 16 vCPUs (Intel Xeon).", "Our DFT code, r²SCAN+rVV10 single point with independent-particle optics (8 atoms, 72 k-points, 36-point k-mesh for the optics, 107 bands, k·p interpolation between the k-points): 1.8 min on 4 vCPUs (Intel Xeon).", "Our DFT code, r²SCAN+rVV10 single point with independent-particle optics (8 atoms, 72 k-points, 1 k-point for the optics, 23 empty bands): 37 s on 4 vCPUs (Intel Xeon).", "Together these used 68 vCPU-minutes."]}}